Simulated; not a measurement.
{"formula": "Y2ScSn2", "space_group": "P4/mbm", "property": "a calculation that gave no result", "of": {"calculation": "the spins' linear response", "settings": {"transition": "Curie", "functional": "r2SCAN"}}, "method": {"name": "the spins' linear response, for the crystal as relaxed in r²SCAN", "program": "dft"}, "caution": "The crystal's structure or ground state is in some doubt; see the notes after the results.", "structure": {"cell": {"a": 7.75, "c": 4.481}, "sites": [["Y", "4g", 0.1709, 0.6709, 0], ["Sc", "2b", 0, 0, 0.5], ["Sn", "4h", 0.3653, 0.8653, 0.5]], "relaxed_in": "r²SCAN", "starting_structure": "a calculated one from the Alexandria database"}, "ground_state": {"method": "r²SCAN", "program": "dft", "energy_above_hull_meV_per_atom": 61, "magnetic_order": "ferromagnetic", "kind_of_order_is_decided_in_this_method": false}, "notes_on_the_results": {"notes": ["The calculation in r²SCAN gave no ordering temperature. In this calculation the moments die, so there is nothing to couple.", "The remaining notes are on the crystal's structure and ground state.", "The magnetic order is undecided, since the lowest states are too close to rank with confidence. DFT often gives a metal weak moments that the real one lacks, so this one's may not be real."]}, "run_times": {"this_calculation": ["r²SCAN single point (10 atoms, 54 k-points, spin-polarised, light settings): 15 s on 4 vCPUs (Intel Xeon)."]}}